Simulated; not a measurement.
{"material": "Rh(111) on ZrO₂(100) (polar orthorhombic hafnia structure)", "family": "metal films on oxides and halides", "design": {"metal": "Rh(111)", "substrate": "o-ZrO2(100)"}, "interface": "Rh(111) on ZrO₂(100) (polar orthorhombic hafnia structure)", "metal_structure": "fcc", "model": "A clean film on a clean face, at 0 K. It is strained to a common cell with at least six of its atoms to a layer, and never to a smaller one or a multiple of that, even where the two lattices match, so it usually meets the face at many different sites. The work of adhesion is the work to part them, or twice the metal's surface energy if that is less. The contact angle follows from it by the Young–Dupré equation.", "method": "r²SCAN+rVV10 with PAW at 450 eV, in the DFT code. The learned potential PET-MAD searched for the face's reconstruction and the film's placing, and DFT relaxed the lowest that it found, with the ceramic's lower half held and the film's outer layers rigid. There is no dipole correction. Each material's crystal and surface energy, and an insulator's band edges, were calculated once beforehand, and aren't among this design's timed runs.", "check_against_measurements": {"summary": "The work of adhesion was compared with published wetting, mostly read at second hand (Harding 1970, Ogino 1973, Li 1992, Gladkikh 2015, and others). Nearly all is of liquid drops, whose works were divided by 0.78, the median ratio of the liquids' measured tensions to the calculated surface energies. On 46 pairs, changes were 0.73 J/m² off, against 0.84 for predicting none, but changes of substrate alone were no better than predicting none, and Fe, Co and Ni on silica came out about 1 J/m² too low. So the least change is supported only for a change of metal. A single contact angle, fitted to all pairs, does better, at 0.60. Pairs that reacted in the laboratory were left out, though some are allowed here, such as Ti on MgO. The angle was not scored, and the height and the barrier are unchecked. Three pairs that were found later, on Y₂O₃ and BaTiO₃, were missed by 0.4 to 0.6 J/m², and leave those figures nearly as they are. Only 16 of the listed crystals were compared, so the rest are unchecked, as are films of Sb, Bi and compounds.", "properties": {"work of adhesion": {"bar": "missed, with an error in a change of 0.73 J/m² where at most 0.45 was allowed, and 73% of signs right where 80% were needed", "least_change_taken_as_resolved": "0.8 J/m²"}}, "failed": {"a work of adhesion's change between two substrates": "an error in a change of 0.68 J/m², against a bar of 0.45 and 0.60 for predicting no change"}}, "work_of_adhesion_J_per_m2": 1.49, "work_to_part_J_per_m2": 1.49, "work_to_part_before_sides_relax_J_per_m2": 1.9, "work_to_part_by_PET_MAD_J_per_m2": 0.99, "given_back_as_sides_relax_J_per_m2": {"film": 0.08, "ceramic": 0.32}, "contact_angle_degrees": 116, "metal_surface_energy_J_per_m2": 2.67, "ceramic_surface_energy_mean_of_both_faces_J_per_m2": 1.82, "first_layer_above_highest_ceramic_atom_angstrom": 1.69, "first_layer_to_nearest_ceramic_atom": {"Rh–O": {"least_angstrom": 2.01, "mean_angstrom": 2.45, "film_atoms": 17, "film_atoms_near_the_least": 9, "near_means_within_angstrom": 0.35}, "Rh–Zr": {"least_angstrom": 2.71, "mean_angstrom": 3.19, "film_atoms": 17, "film_atoms_near_the_least": 5, "near_means_within_angstrom": 0.35}}, "in_the_top_angstrom_of_a_cell_of_the_bare_face": "2 O and 1 Zr", "area_angstrom2": 102.9, "film_principal_strains": [0.0166, -0.0415], "angle_as_laid_between_film_shortest_in_plane_bond_and_face_shortest_repeat_degrees": 6.4, "k_mesh": [4, 2, 1], "electron_barrier_with_HSE06_edges_eV": 1.95, "ceramic_HSE06_gap_on_its_mesh_eV": 5.52, "barrier_range_over_the_middle_atoms_eV": 0.24, "barrier_definition": "The bulk's HSE06 conduction edge, lined up on the electrostatic potential at the slab's middle atoms, less the slab's r²SCAN+rVV10 Fermi level. The range is the span of those atoms' line-ups. That span is between single sites of a thin, relaxed slab, and isn't the mean's error. In 173 test designs the innermost atoms alone moved the mean by at most about 0.25 eV.", "bulk_HSE06_and_r2SCAN_edges_seconds_on_16_CPUs": 137, "crystals": ["ZrO₂ is indexed in Pca21, with a = 5.271 Å, b = 5.061 Å, c = 5.084 Å, as DFT relaxed it. It started from the Materials Project's entry mp-556605, which PET-MAD relaxed first."], "structure_relaxed_by_PET_MAD": {"cell_angstrom": [[5.061, 5.084, 0.0], [-10.123, 10.169, 0.0], [0.0, 0.0, 29.458]], "elements": ["O", "O", "O", "O", "O", "O", "O", "O", "Zr", "Zr", "Zr", "Zr", "Zr", "Zr", "Zr", "Zr", "O", "O", "O", "O", "O", "O", "O", "O", "O", "O", "O", "O", "O", "O", "O", "O", "Zr", "Zr", "Zr", "Zr", "Zr", "Zr", "Zr", "Zr", "O", "O", "O", "O", "O", "O", "O", "O", "O", "O", "O", "O", "O", "O", "O", "O", "Zr", "Zr", "Zr", "Zr", "Zr", "Zr", "Zr", "Zr", "O", "O", "O", "O", "O", "O", "O", "O", "O", "O", "O", "O", "O", "O", "O", "O", "Zr", "Zr", "Zr", "Zr", "Zr", "Zr", "Zr", "Zr", "O", "O", "O", "O", "O", "O", "O", "O", "Rh", "Rh", "Rh", "Rh", "Rh", "Rh", "Rh", "Rh", "Rh", "Rh", "Rh", "Rh", "Rh", "Rh", "Rh", "Rh", "Rh", "Rh", "Rh", "Rh", "Rh", "Rh", "Rh", "Rh", "Rh", "Rh", "Rh", "Rh", "Rh", "Rh", "Rh", "Rh", "Rh", "Rh", "Rh", "Rh", "Rh", "Rh", "Rh", "Rh", "Rh", "Rh", "Rh", "Rh", "Rh", "Rh", "Rh", "Rh", "Rh", "Rh", "Rh", "Rh", "Rh", "Rh", "Rh", "Rh", "Rh", "Rh", "Rh", "Rh", "Rh", "Rh", "Rh", "Rh", "Rh", "Rh", "Rh", "Rh"], "positions_angstrom": [[0.03, 6.371, 5.5], [-5.031, 6.371, 5.5], [-5.031, 11.456, 5.5], [0.03, 1.287, 5.5], [-2.561, 9.087, 5.714], [-7.622, 9.087, 5.714], [2.5, 4.002, 5.714], [-2.561, 4.002, 5.714], [-3.847, 7.648, 6.45], [-3.847, 12.732, 6.45], [1.214, 2.564, 6.45], [1.214, 7.648, 6.45], [-1.223, 10.267, 6.616], [-6.284, 10.267, 6.616], [3.838, 5.182, 6.616], [-1.223, 5.182, 6.616], [-2.308, 6.746, 7.29], [-2.308, 11.83, 7.29], [-7.37, 11.83, 7.29], [2.753, 6.746, 7.29], [-4.948, 8.94, 7.591], [-4.948, 14.025, 7.591], [0.113, 3.856, 7.591], [0.113, 8.94, 7.591], [-4.946, 6.406, 8.09], [-4.946, 11.491, 8.09], [0.116, 1.322, 8.09], [0.116, 6.406, 8.09], [-2.267, 9.384, 8.458], [-7.329, 9.384, 8.458], [2.794, 4.3, 8.458], [-2.267, 4.3, 8.458], [-1.218, 7.666, 9.055], [-6.279, 7.666, 9.055], [-6.279, 12.75, 9.055], [-1.218, 2.582, 9.055], [-3.898, 10.203, 9.337], [-8.959, 10.203, 9.337], [1.164, 5.119, 9.337], [-3.898, 5.119, 9.337], [-2.884, 6.916, 9.902], [-2.884, 12.0, 9.902], [-7.946, 12.0, 9.902], [2.177, 6.916, 9.902], [-0.193, 8.898, 10.425], [-5.254, 8.898, 10.425], [-5.254, 13.982, 10.425], [-0.193, 3.814, 10.425], [-0.193, 6.356, 10.615], [-5.254, 6.356, 10.615], [-5.254, 11.44, 10.615], [-0.193, 1.271, 10.615], [-2.878, 9.428, 11.157], [-7.923, 9.428, 11.132], [2.189, 4.342, 11.137], [-2.878, 4.352, 11.161], [-3.891, 7.638, 11.679], [-3.887, 12.728, 11.659], [1.168, 2.554, 11.67], [1.149, 7.643, 11.67], [-1.195, 10.188, 11.972], [-6.241, 10.171, 11.985], [3.862, 5.102, 11.962], [-1.205, 5.119, 11.972], [-2.253, 6.874, 12.604], [-2.241, 11.951, 12.563], [-7.335, 11.889, 12.614], [2.783, 6.855, 12.608], [-4.909, 8.888, 13.03], [-4.935, 13.984, 12.96], [0.093, 3.816, 12.953], [0.11, 8.908, 12.957], [-4.955, 6.334, 13.448], [-4.938, 11.406, 13.449], [0.09, 1.27, 13.393], [0.12, 6.346, 13.401], [-2.214, 9.444, 13.848], [-7.309, 9.337, 13.752], [2.804, 4.232, 13.746], [-2.214, 4.34, 13.869], [-1.171, 7.746, 14.355], [-6.342, 7.632, 14.342], [-6.244, 12.773, 14.362], [-1.293, 2.573, 14.366], [-3.885, 10.117, 14.704], [-8.88, 10.217, 14.552], [1.179, 5.014, 14.561], [-3.795, 5.18, 14.72], [-2.794, 6.941, 15.253], [-2.841, 11.833, 15.254], [-7.74, 11.759, 15.273], [2.392, 6.506, 15.309], [0.334, 8.606, 15.437], [-5.229, 8.804, 15.631], [-4.975, 13.943, 15.486], [0.217, 3.463, 15.418], [-5.643, 16.413, 17.447], [-1.768, 19.109, 17.442], [-2.953, 16.699, 17.314], [-7.128, 18.527, 17.451], [-3.225, 21.226, 17.238], [-4.476, 18.802, 17.403], [-8.598, 20.587, 17.494], [-9.81, 18.214, 17.39], [-5.951, 20.899, 17.421], [-10.133, 22.629, 17.297], [-11.339, 20.267, 17.416], [-7.48, 22.934, 17.148], [-11.61, 24.755, 17.386], [-12.825, 22.339, 17.308], [-8.885, 25.068, 17.511], [-14.326, 24.452, 17.365], [-10.42, 27.121, 17.408], [-4.357, 17.275, 19.569], [-5.568, 14.886, 19.632], [-1.708, 17.572, 19.607], [-5.858, 19.373, 19.613], [-7.058, 16.98, 19.627], [-3.195, 19.682, 19.532], [-7.346, 21.466, 19.628], [-8.565, 19.07, 19.63], [-4.659, 21.777, 19.532], [-8.847, 23.54, 19.624], [-10.048, 21.189, 19.561], [-6.202, 23.827, 19.546], [-10.352, 25.641, 19.627], [-11.553, 23.243, 19.578], [-12.719, 20.857, 19.592], [-13.018, 25.334, 19.47], [-14.202, 22.953, 19.588], [-3.114, 18.148, 21.771], [-4.305, 15.755, 21.771], [-5.496, 13.362, 21.771], [-4.603, 20.241, 21.771], [-5.794, 17.848, 21.771], [-6.985, 15.456, 21.771], [-6.092, 22.335, 21.771], [-7.282, 19.942, 21.771], [-8.473, 17.549, 21.771], [-7.58, 24.428, 21.771], [-8.771, 22.036, 21.771], [-9.962, 19.643, 21.771], [-9.069, 26.522, 21.771], [-10.26, 24.129, 21.771], [-11.45, 21.736, 21.771], [-11.748, 26.223, 21.771], [-12.939, 23.83, 21.771], [-5.694, 16.353, 23.958], [-1.824, 19.045, 23.958], [-3.015, 16.652, 23.958], [-7.183, 18.447, 23.958], [-3.313, 21.138, 23.958], [-4.504, 18.746, 23.958], [-8.672, 20.54, 23.958], [-9.863, 18.148, 23.958], [-5.992, 20.839, 23.958], [-10.16, 22.634, 23.958], [-11.351, 20.241, 23.958], [-7.481, 22.933, 23.958], [-11.649, 24.727, 23.958], [-12.84, 22.335, 23.958], [-8.97, 25.026, 23.958], [-14.329, 24.428, 23.958], [-10.458, 27.12, 23.958]]}, "structure_relaxed_by_DFT": {"cell_angstrom": [[5.061, 5.084, 0.0], [-10.123, 10.169, 0.0], [0.0, 0.0, 29.458]], "elements": ["O", "O", "O", "O", "O", "O", "O", "O", "Zr", "Zr", "Zr", "Zr", "Zr", "Zr", "Zr", "Zr", "O", "O", "O", "O", "O", "O", "O", "O", "O", "O", "O", "O", "O", "O", "O", "O", "Zr", "Zr", "Zr", "Zr", "Zr", "Zr", "Zr", "Zr", "O", "O", "O", "O", "O", "O", "O", "O", "O", "O", "O", "O", "O", "O", "O", "O", "Zr", "Zr", "Zr", "Zr", "Zr", "Zr", "Zr", "Zr", "O", "O", "O", "O", "O", "O", "O", "O", "O", "O", "O", "O", "O", "O", "O", "O", "Zr", "Zr", "Zr", "Zr", "Zr", "Zr", "Zr", "Zr", "O", "O", "O", "O", "O", "O", "O", "O", "Rh", "Rh", "Rh", "Rh", "Rh", "Rh", "Rh", "Rh", "Rh", "Rh", "Rh", "Rh", "Rh", "Rh", "Rh", "Rh", "Rh", "Rh", "Rh", "Rh", "Rh", "Rh", "Rh", "Rh", "Rh", "Rh", "Rh", "Rh", "Rh", "Rh", "Rh", "Rh", "Rh", "Rh", "Rh", "Rh", "Rh", "Rh", "Rh", "Rh", "Rh", "Rh", "Rh", "Rh", "Rh", "Rh", "Rh", "Rh", "Rh", "Rh", "Rh", "Rh", "Rh", "Rh", "Rh", "Rh", "Rh", "Rh", "Rh", "Rh", "Rh", "Rh", "Rh", "Rh", "Rh", "Rh", "Rh", "Rh"], "positions_angstrom": [[0.03, 6.371, 5.5], [-5.031, 6.371, 5.5], [-5.031, 11.456, 5.5], [0.03, 1.287, 5.5], [-2.561, 9.087, 5.714], [-7.622, 9.087, 5.714], [2.5, 4.002, 5.714], [-2.561, 4.002, 5.714], [-3.847, 7.648, 6.45], [-3.847, 12.732, 6.45], [1.214, 2.564, 6.45], [1.214, 7.648, 6.45], [-1.223, 10.267, 6.616], [-6.284, 10.267, 6.616], [3.838, 5.182, 6.616], [-1.223, 5.182, 6.616], [-2.308, 6.746, 7.29], [-2.308, 11.83, 7.29], [-7.37, 11.83, 7.29], [2.753, 6.746, 7.29], [-4.948, 8.94, 7.591], [-4.948, 14.025, 7.591], [0.113, 3.856, 7.591], [0.113, 8.94, 7.591], [-4.946, 6.406, 8.09], [-4.946, 11.491, 8.09], [0.116, 1.322, 8.09], [0.116, 6.406, 8.09], [-2.267, 9.384, 8.458], [-7.329, 9.384, 8.458], [2.794, 4.3, 8.458], [-2.267, 4.3, 8.458], [-1.218, 7.666, 9.055], [-6.279, 7.666, 9.055], [-6.279, 12.75, 9.055], [-1.218, 2.582, 9.055], [-3.898, 10.203, 9.337], [-8.959, 10.203, 9.337], [1.164, 5.119, 9.337], [-3.898, 5.119, 9.337], [-2.884, 6.916, 9.902], [-2.884, 12.0, 9.902], [-7.946, 12.0, 9.902], [2.177, 6.916, 9.902], [-0.193, 8.898, 10.425], [-5.254, 8.898, 10.425], [-5.254, 13.982, 10.425], [-0.193, 3.814, 10.425], [-0.193, 6.356, 10.615], [-5.254, 6.356, 10.615], [-5.254, 11.44, 10.615], [-0.193, 1.271, 10.615], [-2.883, 9.437, 11.139], [-7.924, 9.437, 11.107], [2.186, 4.35, 11.118], [-2.882, 4.356, 11.141], [-3.91, 7.642, 11.698], [-3.896, 12.734, 11.679], [1.159, 2.558, 11.694], [1.139, 7.645, 11.695], [-1.208, 10.201, 11.983], [-6.252, 10.18, 12.0], [3.847, 5.117, 11.984], [-1.22, 5.127, 11.977], [-2.261, 6.892, 12.58], [-2.234, 11.972, 12.538], [-7.364, 11.868, 12.623], [2.764, 6.864, 12.623], [-4.889, 8.915, 13.027], [-4.918, 14.019, 12.938], [0.097, 3.847, 12.925], [0.124, 8.937, 12.94], [-4.954, 6.364, 13.414], [-4.936, 11.44, 13.409], [0.07, 1.316, 13.368], [0.103, 6.374, 13.369], [-2.182, 9.49, 13.846], [-7.29, 9.335, 13.73], [2.822, 4.22, 13.728], [-2.183, 4.376, 13.874], [-1.179, 7.76, 14.347], [-6.335, 7.637, 14.356], [-6.186, 12.8, 14.41], [-1.28, 2.616, 14.424], [-3.885, 10.14, 14.671], [-8.846, 10.288, 14.486], [1.195, 5.037, 14.506], [-3.789, 5.21, 14.694], [-2.854, 7.044, 15.197], [-2.884, 11.886, 15.18], [-7.712, 11.772, 15.246], [2.384, 6.498, 15.27], [0.348, 8.61, 15.385], [-5.268, 8.868, 15.621], [-4.968, 14.087, 15.445], [0.328, 3.449, 15.356], [-5.622, 16.416, 17.378], [-1.746, 19.1, 17.376], [-2.923, 16.698, 17.263], [-7.103, 18.513, 17.369], [-3.204, 21.213, 17.202], [-4.453, 18.79, 17.34], [-8.58, 20.578, 17.392], [-9.795, 18.21, 17.318], [-5.907, 20.897, 17.344], [-10.113, 22.621, 17.235], [-11.295, 20.276, 17.359], [-7.454, 22.915, 17.152], [-11.582, 24.76, 17.303], [-12.8, 22.339, 17.228], [-8.855, 25.082, 17.406], [-14.291, 24.464, 17.324], [-10.401, 27.133, 17.304], [-4.336, 17.269, 19.503], [-5.54, 14.886, 19.56], [-1.674, 17.574, 19.526], [-5.84, 19.371, 19.535], [-7.03, 16.98, 19.544], [-3.166, 19.676, 19.476], [-7.322, 21.461, 19.544], [-8.537, 19.068, 19.55], [-4.641, 21.769, 19.469], [-8.83, 23.537, 19.527], [-10.022, 21.181, 19.494], [-6.172, 23.83, 19.479], [-10.323, 25.642, 19.548], [-11.525, 23.242, 19.497], [-12.705, 20.847, 19.526], [-12.983, 25.335, 19.436], [-14.18, 22.946, 19.508], [-3.092, 18.138, 21.693], [-4.283, 15.746, 21.693], [-5.474, 13.353, 21.693], [-4.581, 20.232, 21.693], [-5.772, 17.839, 21.693], [-6.963, 15.447, 21.693], [-6.07, 22.326, 21.693], [-7.26, 19.933, 21.693], [-8.451, 17.54, 21.693], [-7.558, 24.419, 21.693], [-8.749, 22.026, 21.693], [-9.94, 19.634, 21.693], [-9.047, 26.513, 21.693], [-10.238, 24.12, 21.693], [-11.429, 21.727, 21.693], [-11.726, 26.214, 21.693], [-12.917, 23.821, 21.693], [-5.673, 16.344, 23.88], [-1.802, 19.036, 23.88], [-2.993, 16.643, 23.88], [-7.161, 18.438, 23.88], [-3.291, 21.129, 23.88], [-4.482, 18.737, 23.88], [-8.65, 20.531, 23.88], [-9.841, 18.138, 23.88], [-5.97, 20.83, 23.88], [-10.138, 22.625, 23.88], [-11.329, 20.232, 23.88], [-7.459, 22.924, 23.88], [-11.627, 24.718, 23.88], [-12.818, 22.326, 23.88], [-8.948, 25.017, 23.88], [-14.307, 24.419, 23.88], [-10.436, 27.111, 23.88]]}, "run_times": ["search of a film's placings with PET-MAD (164 atoms): 221 s on 16 vCPUs (AMD EPYC).", "r²SCAN+rVV10 relaxation of a slab, 5 runs (68 to 164 atoms): 89 to 956 s each on 16 vCPUs (AMD EPYC, Intel Xeon).", "r²SCAN+rVV10 levels of a slab (164 atoms): 139 s on 16 vCPUs (AMD EPYC)."]}